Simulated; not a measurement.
{"formula": "YRhC2", "space_group": "Amm2", "property": "electric field gradients and quadrupole couplings", "method": {"name": "r²SCAN", "program": "dft", "known_error": "In our tests on 74 crystals, 83 quadrupole couplings of various elements lay typically 10% from the measured ones, and within 25% four times in five, though small ones can be far off."}, "notes": ["The gradients are for atoms at rest. Vzz is the tensor's principal value of largest size."], "caution": "Some of these results are doubtful; see the notes after them.", "values": {"sites": {"Y": {"Vzz_1e21_V_per_m2": -1.04, "asymmetry": 0.15}, "Rh": {"Vzz_1e21_V_per_m2": 18.9, "asymmetry": 0.13}, "C": {"Vzz_1e21_V_per_m2": -3.44, "asymmetry": 0.44, "Vzz_axis": "along b (towards a neighbouring C)"}}}, "structure": {"cell": {"a": 3.521, "b": 4.666, "c": 6.495}, "sites": [["Y", "2a", 0, 0, 0], ["Rh", "2b", 0.5, 0, 0.3758], ["C", "4e", 0.5, 0.144, 0.6872]], "relaxed_in": "r²SCAN", "starting_structure": "a calculated one from the Alexandria database"}, "ground_state": {"method": "r²SCAN", "program": "dft", "energy_above_hull_meV_per_atom": 13, "magnetic_order": "none"}, "notes_on_the_results": {"notes": ["By Löwdin's projections, C's p orbital along the axis of Vzz holds 1.18 electrons, and the two across it 1.06 each on average. These counts move charge from anions to cations, so they compare only between sites with like neighbours, and to about 0.03 electron. In our tests an imbalance of under 0.2 electron followed the gradient poorly.", "At Y and Rh, a coarser mesh of k-points may change the gradient by up to a quarter, or by 0.04 × 10²¹ V/m² where it is small."]}, "run_times": {"this_property": ["r²SCAN single point with electric field gradients, 2 runs (4 atoms): 13 s (7,344 k-points) and 27 s (18,432 k-points) on 16 vCPUs (AMD EPYC).", "r²SCAN single point (4 atoms, 3,920 k-points): 20 s on 4 vCPUs (AMD EPYC).", "Together these used 12 vCPU-minutes."]}}